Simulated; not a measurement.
{"formula": "FePd", "space_group": "P4/mmm", "property": "lattice thermal conductivity", "of": {"temperature_K": 600}, "method": {"name": "the phonons' Boltzmann equation with three-phonon, four-phonon and isotope scattering but none by electrons or spins, and wave-like tunnelling between branches, on forces from r²SCAN", "program": "The DFT code, phono3py 4.13 and FourPhonon 1.3, with our own scripts for the force constants", "known_error": "In our test on six metals, against the lattice's part in published calculations that have the electrons' scattering, three came within 15% and three were about 2 to 4 times too high, and four carbides and nitrides that we checked for their high values were 4 to 9 times too high."}, "notes": ["The conductivity is a mean over directions, for the perfect lattice as it is at 0 K, whether or not that survives to this temperature.", "The force constants were fitted to the forces in 82 randomly displaced supercells, without the long-range forces of Born charges, which need a gap.", "The forces are those of its ferromagnetic order at 0 K. Heat that the spins carry is left out, and so is their scattering of phonons.", "In r²SCAN the crystal has no gap, or one of under 0.1 eV. Heat that electrons carry, which is most of a good metal's, is left out, and so is their scattering of phonons. In our test, InAs, InSb and black phosphorus, whose calculated gaps are under 0.1 eV, came within 13% of their measured conductivities. Cu, TiC and θ-TaN came within 15% of the lattice's part in published calculations that have that scattering, but W was 4 times as high. Al was about 2 to 3.5 times as high as published even without it.", "The strongest bonds set the cubic forces' share, which says little of a loosely held atom.", "The carriers' medians are weighted by the heat that each mode carries, and that of the free path needn't be the product of the other two. These medians follow whichever modes still carry the heat, so more scattering can raise them.", "Branches are counted from the lowest at each wavevector.", "The phonons' mesh has 10,625 wavevectors, and a listed mode's share of the heat is that of all its equivalent wavevectors together. The modes nearest Γ also stand for the longer waves that the mesh misses, so their shares, and those of the lowest frequencies, depend on the mesh.", "Tunnelling between branches is in the conductivity, and is left out of the shares of the heat and of the medians. Tunnelling isn't calculated again for any figure in grains, with one isotope or without four-phonon scattering.", "The grains' walls are taken to scatter every phonon.", "The heat capacity and the diffusivity too are the vibrations' alone.", "The supercells' electrons are smeared by 0.2 eV, which weakens any anomaly that comes from the Fermi surface.", "Wavevectors q are in the reciprocal axes of the conventional cell.", "The remaining notes are on the crystal's structure and ground state.", "r²SCAN puts the magnetic metals Cr, Fe and Co too low in energy beside many of their compounds, so one that has been made can seem unstable, most of all where that element is among its competing phases.", "r²SCAN can give a metal moments that are too large, or that the real one lacks, and can choose the wrong order."], "caution": "Some of these results are doubtful; see the notes after them.", "values": {"conductivity_W_per_m_K": 4.0, "conductivity_by_axis_W_per_m_K": {"a": 4.3, "b": 4.3, "c": 3.4}, "isotopically_pure_conductivity_W_per_m_K": 4.0, "conductivity_in_100_nm_grains_W_per_m_K": 3.4, "lattice_thermal_diffusivity_mm2_per_s": 1.3, "isochoric_heat_capacity_MJ_per_m3_K": 2.98, "heat_carriers": {"median_free_path_nm": 4.1, "median_speed_km_per_s": 2.7, "median_lifetime_ps": 1.5, "percent_of_heat_capacity_that_carries_half_the_heat": 5.0}, "frequency_below_which_heat_is_carried_cm-1": {"50%": 92, "90%": 177}, "percent_of_heat_by_frequency_cm-1": {"0 to 20": 5, "20 to 40": 14, "40 to 60": 11, "60 to 80": 12, "80 to 100": 12, "100 to 120": 12, "120 to 140": 9, "140 to 160": 8, "160 to 180": 7, "180 to 200": 5, "over 200": 4}, "percent_of_heat_by_branch": {"1": 23, "2": 32, "3": 31, "4": 8, "5": 5, "6": 1}, "modes_that_carry_the_most_heat": [{"branch": 3, "at": "q = (0, 0, 1/17)", "equivalent_wavevectors": 2, "frequency_cm-1": 27, "speed_km_per_s": 5.1, "lifetime_ps": 71, "percent_of_heat": 2.8}, {"branch": 3, "at": "q = (1/25, 0, 0)", "equivalent_wavevectors": 4, "frequency_cm-1": 28, "speed_km_per_s": 5.6, "lifetime_ps": 30, "percent_of_heat": 2.6}, {"branch": 3, "at": "q = (1/25, 0, 1/17)", "equivalent_wavevectors": 8, "frequency_cm-1": 40, "speed_km_per_s": 5.5, "lifetime_ps": 11, "percent_of_heat": 1.6}, {"branch": 3, "at": "q = (1/25, 1/25, 0)", "equivalent_wavevectors": 4, "frequency_cm-1": 34, "speed_km_per_s": 4.8, "lifetime_ps": 26, "percent_of_heat": 1.4}, {"branch": 2, "at": "q = (1/25, 0, 0)", "equivalent_wavevectors": 4, "frequency_cm-1": 15, "speed_km_per_s": 3.1, "lifetime_ps": 45, "percent_of_heat": 1.2}, {"branch": 1, "at": "q = (1/25, 0, 1/17)", "equivalent_wavevectors": 8, "frequency_cm-1": 18, "speed_km_per_s": 2.8, "lifetime_ps": 28, "percent_of_heat": 1.1}, {"branch": 3, "at": "q = (2/25, 1/25, 1/17)", "equivalent_wavevectors": 16, "frequency_cm-1": 65, "speed_km_per_s": 5.2, "lifetime_ps": 4.5, "percent_of_heat": 0.9}, {"branch": 3, "at": "q = (1/25, 1/25, 1/17)", "equivalent_wavevectors": 8, "frequency_cm-1": 46, "speed_km_per_s": 5.2, "lifetime_ps": 7.6, "percent_of_heat": 0.9}], "heat_capacity_weighted_anharmonic_linewidth_percent_of_frequency": 4.9, "cubic_forces_at_classical_thermal_displacements_percent_of_harmonic": 23, "four_phonon_percent_of_heat_carrying_phonons_scattering": 14, "tunnelling_percent_of_conductivity": 4}, "structure": {"cell": {"a": 2.706, "c": 3.738}, "sites": [["Fe", "1a", 0, 0, 0], ["Pd", "1d", 0.5, 0.5, 0.5]], "relaxed_in": "r²SCAN", "starting_structure": "a calculated one from the Materials Project"}, "ground_state": {"method": "r²SCAN", "program": "dft", "energy_above_hull_meV_per_atom": 3, "magnetic_order": "ferromagnetic"}, "notes_on_the_results": {"notes": ["The conductivity would be 18% higher without four-phonon scattering, and 4% lower in the relaxation-time approximation.", "Our own correction for the longest sound waves, which phono3py's mesh samples poorly, gives 6% of the conductivity.", "At 600 K its phonons are strongly damped. Heat then also shifts their frequencies, which is left out, and can change the value by a third or more.", "A separate calculation of its harmonic spectrum, by frozen waves, found no imaginary mode at its own wavevectors."]}, "run_times": {"this_property": ["Drawing of randomly displaced supercells: 1 s on 4 vCPUs (AMD EPYC).", "r²SCAN single point, 86 runs (spin-polarised): from 41 s (18 atoms, 63 k-points) to 13 min (30 atoms, 120 k-points) on 16 vCPUs, summing to 3.9 h.", "phono3py and FourPhonon, phonon Boltzmann transport with three-phonon scattering and randomly sampled four-phonon processes, after a fit of force constants to given forces (2 atoms, 10,625 three-phonon q-points): 4.8 min on 16 vCPUs (Intel Xeon).", "Together these used 63 vCPU-hours."]}}